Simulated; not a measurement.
{"formula": "LiSi2N3", "space_group": "Cmc2_1", "property": "point defect", "of": {"defect": "interstitial N"}, "method": {"name": "HSE06 supercell at one k-point, with the atoms held where r²SCAN left them after a search in PBEsol, and corrected for its size", "program": "VASP 6.6.1, with our DFT code for the band gap and the permittivities, and pydefect 0.10.1 for the correction"}, "notes": ["Charges from +3 to −3 were calculated, in a supercell of 96 atoms whose images lie 10.6 Å apart. There, at one mean-value k-point, away from Γ, VASP relaxed 25 defect structures with PBEsol, and then, with r²SCAN, the best at each charge that the defect held. A relaxation stops, often at its first step in the second functional, once it is predicted to gain under 4 meV more in the first or 8 meV in the second, and that gain is counted. One that runs out of steps may have up to 50 meV left. The size correction (after Kumagai and Oba) uses a static permittivity of 7.7 to 9.5 by axis.", "VASP then ran HSE06 on six of the defect's structures and on the perfect cell, with the atoms held. Those are the states that were stable in r²SCAN or might become so, and the hybrid hasn't tested any other charge. The valence-band top is the perfect cell's highest level, moved by r²SCAN's step from its k-point to the true top, and the gap of 6.5 eV is HSE06's by our DFT code.", "Each charge's spin was chosen at a k-point that splits degenerate levels, and in PBEsol unless another came close there, so a higher one may be the true one. Only its likeliest places were calculated, so a lower one may have been missed. Only the nearest neighbours are listed, so longer bonds may be left out.", "The remaining notes are on the crystal's structure and ground state.", "The gap in r²SCAN is typically 20 to 30% too narrow, by our tests."], "caution": "Some of these results are doubtful; see the notes after them.", "values": {"host_band_gap_eV": 6.51, "stable_charges": [2, 1, 0, -1, -3], "further_charges_may_be_stable": true, "transition_levels": [{"charges": "+2/+1", "above_valence_band_eV": 0.78, "below_conduction_band_eV": 5.72}, {"charges": "+1/0", "above_valence_band_eV": 2.55, "below_conduction_band_eV": 3.95}, {"charges": "0/-1", "above_valence_band_eV": 2.72, "below_conduction_band_eV": 3.78}, {"charges": "-1/-3", "above_valence_band_eV": 4.11, "below_conduction_band_eV": 2.39}]}, "structure": {"cell": {"a": 9.206, "b": 5.286, "c": 4.778}, "sites": [["Li", "4a", 0, 0.159, 0], ["Si", "8b", 0.1658, 0.3366, 0.4875], ["N", "4a", 0, 0.2255, 0.5666], ["N", "8b", 0.1981, 0.3606, 0.126]], "relaxed_in": "r²SCAN", "starting_structure": "a calculated one from the Materials Project"}, "ground_state": {"method": "r²SCAN", "program": "our DFT code", "energy_above_hull_meV_per_atom": 0, "magnetic_order": "none"}, "notes_on_the_results": {"notes": ["As the Fermi level rises through the gap, the defect's charge goes from +2 to +1, then 0, then −1, then −3. (+2/+1) lies 0.78 eV above the valence-band top and 5.72 eV below the conduction-band bottom. (+1/0) lies 2.55 eV above the valence-band top and 3.95 eV below the conduction-band bottom. (0/−1) lies 2.72 eV above the valence-band top and 3.78 eV below the conduction-band bottom. (−1/−3) lies 4.11 eV above the valence-band top and 2.39 eV below the conduction-band bottom. It takes more than one electron at once, but there the charge −2 lies 0.02 eV higher, so near that a negative U isn't shown.", "Counting from the valence-band top, the study from r²SCAN's energies, in the same gap, has (+2/+1) at 0.92 eV; (+1/0) at 2.68 eV; (0/−1) at 2.85 eV; (−1/−2) at 3.96 eV; (−2/−3) at 4.28 eV.", "At a charge of −3, it has 4 Si at 1.89 to 1.95 Å and 1 Li at 1.92 Å, and one N atom has moved 0.9 Å away from it. At a charge of −1, it has 1 N at 1.54 Å and 1 Li at 1.86 Å. At a charge of 0, with one unpaired electron and 65% of the atoms' spin on one N, it has 1 N at 1.42 Å. At a charge of +1, with two unpaired electrons and 70% of the atoms' spin on one N, it has 1 N at 1.30 Å. At a charge of +2, with one unpaired electron and 74% of the atoms' spin on one N, it has 1 N at 1.20 Å, and one Li atom has moved 0.8 Å away from it.", "At a charge of 0, HSE06 leaves a force of 1.1 eV/Å, net of any in the perfect cell, on an atom, so that state might gain up to some tenths of an eV by relaxing.", "The charge 0 is stable by only 0.09 eV, which is within this method's error, so it may not be stable at all. HSE06 often makes so wide a gap too narrow, by a few tenths of an eV or, in the widest, by over 2 eV, so levels may lie further from one edge or both than is given, and one just inside the true gap may be missed."], "on_the_method": {"known_error": "This sort of defect wasn't checked systematically, but donors' levels deeper than 0.1 eV were 0.3 eV from measured ones on average, and anion vacancies' 0.5 eV."}}, "run_times": {"this_property": ["Our DFT code, r²SCAN single point (12 atoms, 96 k-points): 4 s on 4 vCPUs (Intel Xeon 6975P-C).", "Our DFT code, HSE06 single point with band energies (12 atoms, 48 k-points, bands at 6 k-points): 32 s on 16 vCPUs (AMD EPYC).", "Our DFT code, r²SCAN single point with band energies (12 atoms, 216 k-points, bands at 4 k-points): 13 s on 4 vCPUs (Intel Xeon).", "Our DFT code, r²SCAN DFPT Γ-point phonons, permittivity and Born charges with their ground state (12 atoms, 96 k-points, further k-points of its own for the field's response): 46 s on 4 vCPUs (Intel Xeon 6975P-C).", "pydefect, finite-size charge corrections, 34 runs: 2 to 3 s each on 4 vCPUs, summing to 76 s.", "Its runs, timed or not, include those on the perfect crystal, and the semilocal search for the defect's structures."]}}